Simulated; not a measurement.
{"formula": "MgPdF6", "space_group": "P-31c", "property": "lattice thermal conductivity", "of": {"temperature_K": 600}, "method": {"name": "the phonons' Boltzmann equation with three-phonon, four-phonon and isotope scattering, and wave-like tunnelling between branches, on forces from r²SCAN", "program": "The DFT code, phono3py 4.13 and FourPhonon 1.3, with our own scripts for the force constants", "known_error": "In our test of r²SCAN near 300 K on 7 crystals with such strongly damped phonons, it was typically a factor of 1.4 from the measured value, and mostly too low."}, "notes": ["The crystal is taken as perfectly ordered, and any mixing of its elements on one kind of site, as in a solid solution, would usually lower the conductivity, and greatly if their masses differ widely.", "The conductivity is a mean over directions, for the perfect lattice as it is at 0 K, whether or not that survives to this temperature.", "The force constants were fitted to the forces in 84 randomly displaced supercells, with Born charges found by perturbation theory with r²SCAN.", "The strongest bonds set the cubic forces' share, which says little of a loosely held atom.", "The carriers' medians are weighted by the heat that each mode carries, and that of the free path needn't be the product of the other two. These medians follow whichever modes still carry the heat, so more scattering can raise them.", "Branches are counted from the lowest at each wavevector.", "The phonons' mesh has 405 wavevectors, and a listed mode's share of the heat is that of all its equivalent wavevectors together. The modes nearest Γ also stand for the longer waves that the mesh misses, so their shares, and those of the lowest frequencies, depend on the mesh.", "Tunnelling between branches is in the conductivity, and is left out of the shares of the heat and of the medians.", "Wavevectors q are in the reciprocal axes of the conventional cell.", "The remaining notes are on the crystal's structure and ground state.", "In our tests on compounds of Rh, Ir, Pd, Pt or Au with oxygen or a halogen, the gap in r²SCAN was typically 30 to 50% narrower than HSE06's, which may itself be too wide."], "caution": "Some of these results are doubtful; see the notes after them.", "structure": {"cell": {"a": 4.864, "c": 9.17}, "sites": [["Mg", "2c", "1/3", "2/3", 0.25], ["Pd", "2b", 0, 0, 0], ["F", "12i", 0.0121, 0.3259, 0.1217]], "relaxed_in": "r²SCAN", "starting_structure": "a calculated one from the Alexandria database"}, "values": {"conductivity_W_per_m_K": 3.7, "conductivity_by_axis_W_per_m_K": {"a": 3.3, "b": 3.3, "c": 4.7}, "isotopically_pure_conductivity_W_per_m_K": 3.8, "conductivity_in_100_nm_grains_W_per_m_K": 3.2, "conductivity_by_axis_within_one_100_nm_grain_W_per_m_K": {"a": 2.7, "b": 2.7, "c": 4.0}, "frequency_below_which_heat_is_carried_in_100_nm_grains_cm-1": {"50%": 73, "90%": 232}, "percent_of_heat_by_the_lowest_three_branches_in_100_nm_grains": 65, "lattice_thermal_diffusivity_mm2_per_s": 1.1, "isochoric_heat_capacity_MJ_per_m3_K": 3.31, "heat_carriers": {"median_free_path_nm": 13, "median_speed_km_per_s": 2.5, "median_lifetime_ps": 5.1, "percent_of_heat_capacity_that_carries_half_the_heat": 1.3}, "frequency_below_which_heat_is_carried_cm-1": {"50%": 65, "90%": 213}, "percent_of_heat_by_frequency_cm-1": {"0 to 50": 34, "50 to 100": 42, "100 to 150": 9, "150 to 200": 3, "200 to 250": 4, "250 to 300": 2, "over 300": 4}, "percent_of_heat_by_branch": {"1": 29, "2": 19, "3": 22, "4": 5, "5": 6, "6": 3, "7 to 48": 16}, "modes_that_carry_the_most_heat": [{"branch": 3, "at": "q = (1/9, 0, 0)", "equivalent_wavevectors": 6, "frequency_cm-1": 36, "speed_km_per_s": 4.0, "lifetime_ps": 16, "percent_of_heat": 4.9}, {"branch": 1, "at": "q = (1/9, 0, 1/5)", "equivalent_wavevectors": 12, "frequency_cm-1": 28, "speed_km_per_s": 2.5, "lifetime_ps": 25, "percent_of_heat": 4.7}, {"branch": 1, "at": "q = (1/9, 0, 0)", "equivalent_wavevectors": 6, "frequency_cm-1": 22, "speed_km_per_s": 2.5, "lifetime_ps": 38, "percent_of_heat": 4.6}, {"branch": 3, "at": "q = (1/9, 0, 1/5)", "equivalent_wavevectors": 12, "frequency_cm-1": 56, "speed_km_per_s": 4.7, "lifetime_ps": 5.8, "percent_of_heat": 4.2}, {"branch": 2, "at": "q = (1/9, 0, 1/5)", "equivalent_wavevectors": 12, "frequency_cm-1": 33, "speed_km_per_s": 3.0, "lifetime_ps": 10, "percent_of_heat": 3.0}, {"branch": 3, "at": "q = (0, 0, 1/5)", "equivalent_wavevectors": 2, "frequency_cm-1": 36, "speed_km_per_s": 4.9, "lifetime_ps": 20, "percent_of_heat": 2.8}, {"branch": 1, "at": "q = (1/9, 0, 2/5)", "equivalent_wavevectors": 12, "frequency_cm-1": 45, "speed_km_per_s": 3.0, "lifetime_ps": 9.2, "percent_of_heat": 2.1}, {"branch": 2, "at": "q = (1/9, 0, 0)", "equivalent_wavevectors": 6, "frequency_cm-1": 29, "speed_km_per_s": 3.2, "lifetime_ps": 8.9, "percent_of_heat": 1.8}], "heat_capacity_weighted_anharmonic_linewidth_percent_of_frequency": 4.1, "cubic_forces_at_classical_thermal_displacements_percent_of_harmonic": 23, "four_phonon_percent_of_heat_carrying_phonons_scattering": 13, "tunnelling_percent_of_conductivity": 15}, "ground_state": {"method": "r²SCAN", "program": "dft", "energy_above_hull_meV_per_atom": 8, "magnetic_order": "none"}, "notes_on_the_results": {"notes": ["The conductivity would be 14% higher without four-phonon scattering, and unchanged in the relaxation-time approximation.", "Our own correction for the longest sound waves, which phono3py's mesh samples poorly, gives 10% of the conductivity.", "The grains' walls are taken to scatter every phonon. The conductivity in grains includes 0.57 W/(m K) of tunnelling, which was calculated again with the walls' scattering added to the modes' widths. The values by axis within one grain include tunnelling.", "Tunnelling isn't calculated again for the mean values without four-phonon scattering and with one isotope of each element, but is held at 0.57 W/(m K).", "By the fitted force constants, the lowest optical mode at Γ is 101 cm⁻¹, moving the atoms mostly perpendicular to c, with 50% of its kinetic energy on Pd and 50% on F; and the lowest mode of the waves that double the cell, at A, is 59 cm⁻¹, moving the atoms mostly perpendicular to c, with 50% of its kinetic energy on F and 42% on Pd. A mode can be low because its atoms are heavy, so these shares needn't show which atom is held most loosely.", "At 600 K its phonons are strongly damped. Heat then also shifts their frequencies, which is left out, and can change the value by a third or more.", "A separate calculation of its harmonic spectrum, by frozen waves, found no imaginary mode at its own wavevectors.", "The remaining notes are on the crystal's structure and ground state.", "The crystal lies 8 meV per atom above another structure of this formula, a measured one (COD 1537398) in space group R-3."]}, "run_times": {"this_property": ["Drawing of randomly displaced supercells: 2 s on 4 vCPUs (Intel Xeon).", "r²SCAN single point, 72 runs: from 5 s (64 atoms, 6 k-points) to 66 s (64 atoms, 2×2×2 k-mesh) on 16 vCPUs, summing to 18 min.", "r²SCAN single point, 16 runs (48 atoms): from 15 s (6 k-points) to 69 s (2×2×2 k-mesh) on 4 vCPUs (Intel Xeon), summing to 9.4 min.", "r²SCAN DFPT permittivity and Born charges with their ground state (16 atoms, 108 k-points, further k-points of its own for the field's response): 24 s on 16 vCPUs (Intel Xeon).", "phono3py and FourPhonon, phonon Boltzmann transport with three-phonon scattering and randomly sampled four-phonon processes, after a fit of force constants to given forces (16 atoms, 405 three-phonon q-points): 2.6 min on 16 vCPUs (Intel Xeon).", "Together these used 6.1 vCPU-hours."]}}